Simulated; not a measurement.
{"material": "amorphous SiO₂/largely crystalline HfO₂ with an oxide layer of 75% Lu and 25% Sr", "family": "dipole layers between amorphous silica and largely crystalline hafnia", "design": {"dopant": "Lu", "codopant": "Sr", "share": 25}, "added_cations_1e14_per_cm2": {"Lu": 5.44, "Sr": 1.81}, "method": "Learned potentials made this structure. NEP89 quenched the two films, and PET-MAD relaxed them, and then, with every mass set to 25 u, melted the middle of the stack at 5000 K, held it at 3200 K for 4.5 ps, cooled it to 1400 K in 9 ps and then to 100 K, and relaxed it. r²SCAN at 500 eV (PAW, Γ point, dipole correction) then relaxed it for up to 12 steps, towards 0.12 eV/Å. Atoms tagged 0 stayed where the potentials put them, and those tagged 2 moved as one body. The undoped stacks' and crystalline oxides' values were calculated beforehand in the DFT code, with the same PAW files. A threshold shift is the vacuum step of a blank, which is the same stack with a layer of HfO₂, less this stack's.", "check_against_measurements": "This method missed its check: for six elements, differences between mean shifts were 0.32 V off, where 0.25 was allowed and predicting no change gives 0.44. That supports a large change's direction, and not its size. The other quantities are unchecked. No measured shift was compared for Lu. Measured with Sr alone, in other stacks: the most negative of five caps of unknown dose (Kirsch et al., Applied Physics Letters, 2008), whose shifts were 0.25 to 0.6 V in size (Sivasubramani et al., VLSI Symposium 2007).", "limits": "There is no silicon channel, gate metal or fixed charge, and the layer was put at the interface by hand. The potentials have no explicit long-range electrostatics. PET-MAD's energies favour large dipoles more than r²SCAN's do, so it probably exaggerates differences between layers. The slab's free faces can set its gap. The melt's height is fixed by an assumed volume for each oxide, which the added thickness mostly repeats.", "note": "This is one small glass. Its step scatters from glass to glass by 0.6 to 1.2 V, depending on the layer, so only the mean of many is a prediction. A state's shares are as the DFT code divides it among the atoms, and another division would give other shares.", "zero_of_the_shifts": "The blank only adds HfO₂ to HfO₂, which should shift nothing, yet its vacuum step lies 0.26 ± 0.05 V from that of the stack with no layer, for an unknown cause. So the zero of these shifts is unsure by about that much, and those from the blank were mostly more negative than the measured ones.", "threshold_shift_of_all_cells_V": {"mean": -0.418, "standard_error": 0.079, "cells": 126, "mean_from_the_stack_with_no_layer": -0.154}, "r2SCAN": {"vacuum_step_hafnia_less_silica_eV": -1.61, "slab_gap_eV": 3.496, "highest_filled_state_shares": {"Si": 0.0, "O": 0.84, "Hf": 0.01, "Lu": 0.15, "Sr": 0.0}, "lowest_empty_state_shares": {"Si": 0.0, "O": 0.41, "Hf": 0.57, "Lu": 0.02, "Sr": 0.0}, "threshold_shift_V": -0.168, "largest_force_left_eV_per_angstrom": 0.098, "dopants": {"Lu": {"effective_coordination_number": 4.85, "oxygen_bond_angstrom": 2.177, "share_of_its_oxygens_on_Si": 0.32, "share_of_its_oxygens_on_Hf": 0.68}, "Sr": {"effective_coordination_number": 5.35, "oxygen_bond_angstrom": 2.56, "share_of_its_oxygens_on_Si": 0.77, "share_of_its_oxygens_on_Hf": 0.15}}, "Si_O_Si_bridges": 42, "oxygens_on_one_Si": 12, "O_O_bonds": 0}, "structure_from_the_learned_potentials": {"cell_angstrom": [10.5, 10.5, 29.0], "elements": "Si O O Si O O O O O O O O O O Si O O O O Si O Si O Si O O O Si O O Si O Si Si O O O O O Si O O Si Si Si Si Si O O O O O O Si Si O O O Si Si Si Si O O O O O O Si Si O O O O O Hf O O Hf Hf O O O Hf Hf O Hf O Hf O O Hf O O O O O O O O O O Hf Hf O Hf O Hf Hf Hf O O Hf O O O O O O O O Hf O O O O O O Hf O O Hf O Hf Hf O Hf O Hf Hf Hf O O O O Lu O Sr O O O O Lu Lu O Lu O O O Lu Sr Lu O", "tags": "0110000011001011011111110101001001100110111010111110011011000011000001101222211212122212221112222212212111211111211122111211212112221111222121221111111111111111111", "positions_angstrom": [[5.218, 5.362, 7.912], [9.16, 6.425, 9.924], [8.006, 4.134, 9.465], [4.324, 3.213, 6.024], [1.137, 1.319, 5.839], [6.629, 0.207, 6.042], [0.399, 10.289, 7.994], [4.559, 6.758, 7.354], [2.596, 4.698, 9.755], [3.774, 1.72, 12.083], [2.836, 3.386, 5.382], [2.194, 7.564, 6.569], [1.001, 8.565, 9.887], [7.838, 1.337, 8.159], [1.63, 3.451, 9.256], [6.673, 7.5, 9.801], [4.456, 1.588, 6.152], [8.928, 9.038, 9.445], [6.484, 3.733, 11.642], [10.259, 1.177, 12.614], [5.51, 5.075, 9.486], [2.599, 8.675, 9.967], [2.453, 8.68, 17.532], [3.862, 5.515, 13.775], [0.028, 6.51, 5.421], [9.239, 0.742, 11.381], [10.154, 7.907, 7.574], [8.172, 7.744, 10.148], [5.563, 3.87, 5.148], [4.366, 4.037, 7.446], [2.557, 1.082, 11.276], [4.326, 9.26, 6.201], [7.028, 4.199, 5.849], [9.325, 4.983, 9.077], [8.078, 8.644, 11.655], [3.38, 8.829, 8.566], [7.637, 2.713, 6.058], [3.059, 10.013, 10.798], [3.724, 5.108, 12.166], [1.472, 2.885, 6.118], [3.182, 7.277, 10.637], [7.426, 10.211, 15.396], [6.398, 0.042, 14.186], [0.607, 7.782, 6.251], [2.591, 5.709, 11.066], [0.201, 0.11, 6.372], [7.936, 10.295, 11.45], [7.064, 0.289, 12.741], [9.806, 0.312, 13.9], [6.82, 0.058, 10.276], [2.57, 5.019, 14.616], [1.792, 2.91, 7.71], [9.182, 0.542, 6.061], [6.504, 3.882, 10.054], [6.433, 1.002, 9.002], [9.522, 5.233, 7.471], [5.92, 2.454, 9.461], [2.014, 2.108, 10.114], [10.381, 8.952, 8.807], [7.81, 1.194, 6.557], [5.103, 0.162, 6.594], [3.623, 8.076, 7.14], [0.11, 4.047, 9.496], [8.242, 5.494, 15.116], [5.194, 0.178, 8.201], [0.514, 9.245, 5.537], [6.644, 5.122, 7.144], [0.252, 3.848, 5.645], [9.777, 5.136, 5.883], [4.234, 8.416, 14.718], [1.196, 5.878, 11.729], [8.309, 4.967, 5.162], [3.066, 9.482, 14.993], [5.361, 8.443, 22.028], [5.362, 5.724, 21.843], [1.864, 6.978, 23.425], [1.863, 5.725, 21.843], [2.008, 2.002, 15.878], [8.952, 5.409, 19.622], [5.359, 1.723, 23.417], [0.048, 9.315, 20.073], [3.609, 0.43, 23.781], [0.038, 6.4, 18.702], [7.11, 9.56, 22.314], [0.111, 4.316, 22.331], [1.858, 3.198, 22.035], [5.279, 0.104, 19.542], [7.108, 2.87, 23.851], [8.858, 1.723, 23.419], [8.861, 3.201, 22.038], [7.005, 4.56, 20.204], [2.182, 0.023, 16.49], [8.909, 8.113, 16.966], [7.11, 8.124, 23.847], [1.854, 0.474, 21.83], [8.865, 5.729, 21.85], [8.858, 0.476, 21.83], [1.863, 8.445, 22.027], [8.337, 4.89, 17.766], [0.108, 2.869, 23.852], [5.359, 0.472, 21.829], [1.834, 3.443, 18.375], [3.611, 4.313, 22.324], [1.881, 2.011, 19.73], [0.151, 4.446, 20.285], [5.317, 3.532, 19.285], [3.612, 8.126, 23.846], [1.823, 5.371, 19.424], [2.101, 4.002, 16.318], [1.939, 8.99, 19.446], [5.22, 8.382, 18.878], [3.554, 4.372, 20.209], [5.362, 6.976, 23.426], [10.42, 7.3, 14.82], [0.236, 4.165, 15.91], [5.412, 9.26, 13.904], [7.108, 0.428, 23.786], [3.614, 5.681, 23.798], [3.571, 9.755, 20.284], [5.85, 3.084, 17.343], [2.544, 5.678, 17.447], [3.612, 9.561, 22.31], [1.96, 0.449, 18.532], [4.782, 7.669, 16.018], [7.112, 5.682, 23.804], [2.801, 7.148, 19.607], [8.862, 8.447, 22.036], [0.282, 10.458, 16.248], [8.503, 1.217, 19.896], [5.361, 3.197, 22.032], [0.119, 5.682, 23.807], [1.858, 1.723, 23.418], [10.372, 1.827, 19.821], [6.81, 1.217, 16.776], [7.184, 4.392, 16.247], [7.948, 7.121, 19.691], [0.113, 9.563, 22.312], [0.106, 0.428, 23.787], [8.864, 6.98, 23.432], [3.993, 7.198, 17.755], [7.11, 4.315, 22.329], [4.064, 1.876, 19.62], [3.609, 2.87, 23.847], [0.116, 8.126, 23.846], [1.248, 0.747, 12.163], [5.939, 6.766, 20.025], [7.234, 9.907, 20.176], [10.313, 5.249, 13.425], [5.117, 4.627, 14.345], [5.757, 1.452, 14.673], [8.12, 2.662, 15.917], [8.311, 0.492, 18.024], [9.801, 6.243, 16.507], [10.185, 2.011, 15.355], [10.238, 2.672, 13.26], [9.504, 9.097, 15.2], [5.272, 0.312, 17.582], [5.212, 5.605, 18.4], [6.676, 1.968, 19.669], [5.205, 2.901, 13.005], [5.318, 8.387, 11.447], [8.8, 8.818, 18.854], [4.003, 7.167, 13.654]]}, "structure_after_r2SCAN": {"cell_angstrom": [10.5, 10.5, 29.0], "elements": "Si O O Si O O O O O O O O O O Si O O O O Si O Si O Si O O O Si O O Si O Si Si O O O O O Si O O Si Si Si Si Si O O O O O O Si Si O O O Si Si Si Si O O O O O O Si Si O O O O O Hf O O Hf Hf O O O Hf Hf O Hf O Hf O O Hf O O O O O O O O O O Hf Hf O Hf O Hf Hf Hf O O Hf O O O O O O O O Hf O O O O O O Hf O O Hf O Hf Hf O Hf O Hf Hf Hf O O O O Lu O Sr O O O O Lu Lu O Lu O O O Lu Sr Lu O", "tags": "0110000011001011011111110101001001100110111010111110011011000011000001101222211212122212221112222212212111211111211122111211212112221111222121221111111111111111111", "positions_angstrom": [[5.218, 5.362, 7.912], [9.154, 6.41, 9.962], [8.005, 4.132, 9.467], [4.324, 3.213, 6.024], [1.137, 1.319, 5.839], [6.629, 0.207, 6.042], [0.399, 10.289, 7.994], [4.559, 6.758, 7.354], [2.598, 4.63, 9.801], [3.666, 1.706, 12.001], [2.836, 3.386, 5.382], [2.194, 7.564, 6.569], [0.987, 8.51, 9.872], [7.838, 1.337, 8.159], [1.606, 3.423, 9.257], [6.667, 7.477, 9.82], [4.456, 1.588, 6.152], [8.916, 9.019, 9.419], [6.458, 3.75, 11.624], [10.116, 1.216, 12.47], [5.501, 5.07, 9.481], [2.583, 8.628, 9.959], [1.954, 8.75, 17.376], [3.841, 5.625, 13.786], [0.028, 6.51, 5.421], [9.108, 0.784, 11.235], [10.154, 7.907, 7.574], [8.164, 7.747, 10.149], [5.563, 3.87, 5.148], [4.366, 4.037, 7.446], [2.449, 1.033, 11.234], [4.326, 9.26, 6.201], [7.028, 4.199, 5.849], [9.321, 4.984, 9.073], [8.072, 8.648, 11.645], [3.38, 8.829, 8.566], [7.637, 2.713, 6.058], [2.989, 9.973, 10.803], [3.739, 5.079, 12.2], [1.472, 2.885, 6.118], [3.165, 7.222, 10.612], [7.144, 10.4, 15.361], [6.152, 0.184, 14.122], [0.607, 7.782, 6.251], [2.583, 5.669, 11.086], [0.201, 0.11, 6.372], [7.853, 10.296, 11.436], [6.921, 0.227, 12.698], [9.562, 0.359, 13.717], [6.755, 0.004, 10.24], [2.642, 5.029, 14.661], [1.792, 2.91, 7.71], [9.182, 0.542, 6.061], [6.5, 3.88, 10.033], [6.429, 0.995, 8.993], [9.522, 5.233, 7.471], [5.922, 2.45, 9.453], [1.914, 2.043, 10.064], [10.381, 8.952, 8.807], [7.81, 1.194, 6.557], [5.103, 0.162, 6.594], [3.623, 8.076, 7.14], [0.103, 4.056, 9.494], [7.99, 5.482, 14.831], [5.194, 0.178, 8.201], [0.514, 9.245, 5.537], [6.644, 5.122, 7.144], [0.252, 3.848, 5.645], [9.777, 5.136, 5.883], [3.962, 8.525, 14.632], [1.216, 5.822, 11.797], [8.309, 4.967, 5.162], [2.758, 9.553, 14.866], [4.811, 8.443, 21.837], [4.812, 5.724, 21.653], [1.314, 6.978, 23.234], [1.313, 5.724, 21.653], [1.656, 2.062, 15.743], [8.384, 5.446, 19.378], [4.809, 1.723, 23.226], [-0.509, 9.406, 19.894], [3.059, 0.43, 23.591], [-0.528, 6.516, 18.569], [6.56, 9.56, 22.123], [-0.439, 4.315, 22.14], [1.308, 3.198, 21.844], [4.782, 0.046, 19.304], [6.557, 2.87, 23.66], [8.308, 1.723, 23.229], [8.31, 3.201, 21.848], [6.47, 4.551, 20.008], [1.815, 0.101, 16.342], [8.484, 8.115, 16.72], [6.56, 8.124, 23.656], [1.304, 0.474, 21.639], [8.315, 5.729, 21.659], [8.307, 0.476, 21.64], [1.313, 8.445, 21.836], [7.819, 5.021, 17.506], [-0.442, 2.869, 23.662], [4.809, 0.472, 21.639], [1.293, 3.508, 18.159], [3.06, 4.313, 22.133], [1.484, 2.147, 19.561], [-0.415, 4.493, 20.086], [4.858, 3.573, 19.012], [3.062, 8.126, 23.655], [1.244, 5.443, 19.266], [1.727, 4.054, 16.164], [1.399, 9.097, 19.274], [4.652, 8.424, 18.71], [2.906, 4.27, 20.025], [4.811, 6.976, 23.235], [10.088, 7.344, 14.626], [-0.078, 4.242, 15.587], [5.171, 9.38, 13.897], [6.557, 0.428, 23.596], [3.064, 5.681, 23.608], [3.049, 9.796, 20.105], [5.395, 3.229, 17.084], [1.902, 5.792, 17.283], [3.062, 9.561, 22.119], [1.528, 0.545, 18.376], [4.37, 7.697, 15.938], [6.562, 5.681, 23.613], [2.22, 7.219, 19.454], [8.312, 8.447, 21.845], [-0.068, 10.513, 16.069], [8.136, 1.204, 19.707], [4.811, 3.197, 21.841], [-0.431, 5.682, 23.616], [1.307, 1.723, 23.227], [9.966, 1.874, 19.713], [6.496, 1.348, 16.82], [6.794, 4.432, 15.862], [7.367, 7.136, 19.498], [-0.438, 9.563, 22.121], [-0.444, 0.428, 23.596], [8.314, 6.98, 23.241], [3.397, 7.236, 17.592], [6.56, 4.315, 22.138], [3.673, 1.898, 19.365], [3.058, 2.87, 23.656], [-0.434, 8.126, 23.655], [1.116, 0.732, 12.1], [5.37, 6.827, 19.871], [6.699, 9.911, 19.977], [9.896, 5.329, 13.116], [5.178, 4.832, 14.334], [5.484, 1.612, 14.464], [7.788, 2.694, 15.791], [8.036, 0.43, 17.882], [9.449, 6.255, 16.294], [9.841, 2.069, 15.178], [10.049, 2.716, 13.076], [9.161, 9.144, 15.01], [4.888, 0.334, 17.351], [4.542, 5.634, 18.335], [6.354, 1.997, 19.145], [4.97, 3.051, 12.863], [5.295, 8.396, 11.453], [8.311, 8.776, 18.626], [3.856, 7.261, 13.536]]}, "run_times": ["melt and quench of 2 cells with the learned potential PET-MAD, 64 runs (163 atoms): 2,035 to 5,457 s each on 4 vCPUs (AMD EPYC, Intel Xeon).", "r²SCAN relaxation, 127 runs (163 atoms): 138 to 1,285 s each on 16 vCPUs (AMD EPYC, Intel Xeon).", "HSE06 single point, 4 runs (163 atoms): 678 to 1,212 s each on 16 vCPUs (Intel Xeon)."]}